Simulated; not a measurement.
{"formula": "TlAg3Cl2F6", "space_group": "C2/m", "property": "refractive index and optical absorption", "method": {"name": "r²SCAN by independent particles, moved to HSE06's gap, without excitons, local fields, phonons or spin–orbit coupling", "program": "dft", "known_error": "We have no test on magnets, and in our tests on 54 other crystals with direct gaps over 1.2 eV, it missed the refractive index measured below the gap by 3% on average."}, "notes": ["The onsets share the error of HSE06's gap. We have no test on such magnets, and in our tests on 44 magnetic insulators of 3d metals HSE06 missed the measured gap by 0.7 eV on average.", "The remaining notes are on the crystal's structure and ground state.", "r²SCAN can choose the wrong magnetic order, or give one to a crystal that really has none."], "caution": "Some of these results are doubtful; see the notes after them.", "values": {"refractive_index_at_long_wavelengths": 3.79, "electronic_permittivity": 14.3, "refractive_index_at_589_nm": 1.42, "refractive_index_at_589_nm_by_polarisation": {"at 35° from a": 1.19, "at 38° from c": 1.49, "along b": 1.9}, "birefringence_at_long_wavelengths": 2.916, "birefringence_at_589_nm": 0.704, "abbe_number": null, "onset_of_direct_absorption_at_1_per_μm_eV": 0.75, "onset_above_band_gap_eV": 0.09, "onset_of_direct_absorption_at_10_per_μm_eV": 0.78, "direct_absorption_at_589_nm_per_μm": 22, "efficiency_of_an_ideal_solar_cell_0.5_μm_thick_by_direct_absorption_percent": 20.6}, "structure": {"cell": {"a": 12.694, "b": 6.824, "c": 4.825, "beta": 93.22}, "sites": [["Tl", "2a", 0, 0, 0], ["Ag", "2d", 0, 0.5, 0.5], ["Ag", "4e", 0.25, 0.25, 0], ["Cl", "4i", 0.3254, 0, 0.7055], ["F", "4i", 0.164, 0, 0.1959], ["F", "8j", 0.0692, 0.2319, 0.7635]], "relaxed_in": "r²SCAN", "starting_structure": "a calculated one from the Alexandria database"}, "ground_state": {"method": "r²SCAN", "program": "dft", "energy_above_hull_meV_per_atom": 48, "magnetic_order": "antiferromagnetic"}, "notes_on_the_results": {"notes": ["Every transition is moved up by 0.52 eV, which makes the least direct gap 0.75 eV, as in HSE06. The band gap in HSE06 is 0.66 eV, and without phonons nothing is absorbed between the two.", "The transition across r²SCAN's least direct gap is weak: its Kane energy 2|p|²/m is 0.05 eV, as a mean over polarisations. No transition at that point up to 3.0 eV higher has a mean Kane energy of 1 eV. But absorption is strong just above that gap, so the transition across the least direct gap doesn't describe the edge.", "The polarisations' onsets lie close together: their spread, from where one reaches 1 per μm to where all do, is 0.02 eV.", "Up to 8 eV, the mean ε₂, smoothed by 0.1 eV, has peaks of 43 at 0.9 eV, 1.8 at 2.1 eV, 2.8 at 3.9 eV and 1.1 at 5.4 eV.", "Light of 589 nm lies above the direct gap, so the index there is the real part of a complex one, which we haven't tested and which can change fast with the wavelength. The mean index rises by 0.6720 from 656 to 486 nm, for an Abbe number of 0.6, which doesn't count, since the crystal absorbs at or near those wavelengths.", "Sunlight (AM1.5G) offers 61.1 mA/cm² above the band gap of 0.66 eV, of which a film 500 nm thick on a mirror, with no reflection at its front, absorbs 57.5 by direct transitions. With only the radiative loss of a perfect absorber with that gap, a film's efficiency would be 20.6%. That is as uncertain as the absorption near the edge.", "The shift exceeds the gap that it corrects, so the strength of the absorption near the edge is uncertain. Where that absorption is strong, the index is uncertain too, even at long wavelengths. In a magnet one shift for all transitions is crude, and those within an ion's own shell, which colour many such crystals, are missing. If p, d or f levels of Tl form a band edge, spin–orbit coupling mixes them, which can brighten a weak or forbidden transition, though not one that parity forbids.", "The remaining notes are on the crystal's structure and ground state.", "Without a U, the gap in r²SCAN of a compound with moments on an open d shell can be several times too narrow."]}, "run_times": {"this_property": ["HSE06 single point with band energies, 3 runs (24 atoms, 24 k-points, spin-polarised): from 2.7 min (bands at 8 k-points) to 3.2 min (bands at 14 k-points) on 16 vCPUs (Intel Xeon), summing to 8.7 min.", "PBEsol+U single point, 2 runs (24 atoms, 8 k-points, spin-polarised): 27 to 37 s each on 4 vCPUs (Intel Xeon).", "PBEsol+U search for the lowest filling of the orbitals (24 atoms, 8 k-points, spin-polarised, light settings): 31 s on 4 vCPUs (Intel Xeon).", "r²SCAN single point with independent-particle optics (24 atoms, 200 k-points, 210 bands, k·p interpolation between the k-points, spin-polarised): 1.7 min on 16 vCPUs (AMD EPYC).", "r²SCAN single point with independent-particle optics (24 atoms, 200 k-points, 1 k-point for the optics, 29 empty bands, spin-polarised): 85 s on 16 vCPUs (Intel Xeon).", "Together these used 3.3 vCPU-hours."]}}